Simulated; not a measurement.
{"formula": "La4BiAsTe2", "space_group": "P2/m", "property": "orbital make-up of the electronic states", "method": {"name": "r²SCAN+rVV10, with Löwdin's projections of the states", "program": "our DFT code", "known_error": "In our tests on 61 crystals, our DFT code and VASP agreed within 0.05 eV on a centre and 1 point on a share nine times in ten, but another choice of orbitals often changes a share by 10 to 60% of itself, and typically moves a centre by 0.1 eV, or by 0.3 for an early metal's d and 0.7 for a metal's p."}, "notes": ["Our DFT code projects the states on free atoms' orbitals, made orthogonal by Löwdin's method, and our own script averages over energy, so counts and shares are approximate.", "A shell's centre is the mean energy of the middle 80% of its filled states, over all its element's atoms, and its marks are the means around their 10% and 90% points. Its count includes its share of the bonds, so a formally empty shell has one too.", "Energies are from the Fermi level, and states are counted down to −12 eV, or −17 for La 5d, Bi 6s, Bi 6p, As 4s, As 4p, Te 5s and Te 5p. A shell may have gaps between its marks, so its centre is a mean and needn't be a level. Weight in a distant band can pull a mark far out, and the centre too.", "Densities of states are of both spins, and are converged to about 5%, except beside narrow peaks and in dips. Those at the Fermi level are averaged over about 0.1 eV, so beside a steep edge they take in its tail.", "The rest of the states lies in shells that aren't named, such as most elements' outer s, or in no orbital, as between the atoms. Most metals' empty p shells aren't projected on, so their neighbours' counts and shares take in part of that weight.", "The d shell of La is wide enough to take in part of the neighbours' states, so its weight in the filled states and at the Fermi level can be too high.", "The f shell of La is empty in the free atom, so its count is mixed in from other states, and its weight in the filled states and at the Fermi level depends much on the projection.", "These states are calculated without spin–orbit coupling, which would split Bi 6p and Te 5p."], "structure": {"cell": {"a": 7.891, "b": 4.526, "c": 7.91, "beta": 109.16}, "sites": [["La", "2m", 0.2303, 0, 0.7307], ["La", "2n", 0.239, 0.5, 0.2598], ["Bi", "1a", 0, 0, 0], ["As", "1f", 0, 0.5, 0.5], ["Te", "1e", 0.5, 0.5, 0], ["Te", "1g", 0.5, 0, 0.5]], "relaxed_in": "r²SCAN+rVV10", "starting_structure": "a calculated one from the Alexandria database"}, "values": {"filled_shells": {"La 5d": {"electrons_per_atom": 2.1, "centre_eV": null, "lower_mark_eV": null, "upper_mark_eV": -0.4}, "La 4f": {"electrons_per_atom": 0.2, "centre_eV": -2.06, "lower_mark_eV": -4.6, "upper_mark_eV": -0.2}, "Bi 6s": {"electrons_per_atom": 1.5, "centre_eV": -10.87, "lower_mark_eV": -10.9, "upper_mark_eV": -10.8}, "Bi 6p": {"electrons_per_atom": 3.6, "centre_eV": -2.3, "lower_mark_eV": -3.4, "upper_mark_eV": -1.8}, "As 4s": {"electrons_per_atom": 1.5, "centre_eV": -10.6, "lower_mark_eV": -10.7, "upper_mark_eV": -10.5}, "As 4p": {"electrons_per_atom": 3.8, "centre_eV": -2.63, "lower_mark_eV": -3.4, "upper_mark_eV": -2.2}, "Te 5s": {"electrons_per_atom": 1.6, "centre_eV": -12.0, "lower_mark_eV": -12.2, "upper_mark_eV": -11.7}, "Te 5p": {"electrons_per_atom": 4.4, "centre_eV": -3.76, "lower_mark_eV": -4.5, "upper_mark_eV": -2.6}}, "states_at_the_fermi_level_per_eV_per_atom": 0.47, "mean_states_per_eV_per_atom_in_ranges_from_the_fermi_level": {"−1.5 to 0 eV": 0.17, "−0.3 to 0 eV": 0.43, "0 to 0.3 eV": 0.46, "0 to 1.5 eV": 1.33}, "shares_at_the_fermi_level_percent": {"La 5d": 75, "La 4f": 13, "Te 5p": 4, "Bi 6p": 3, "As 4p": 2, "the rest": 5}, "states_at_the_fermi_level_per_eV_per_atom_of_its_element": {"La 5d": 0.7, "La 4f": 0.12, "Bi 6s": 0.002, "Bi 6p": 0.097, "As 4s": 0.003, "As 4p": 0.057, "Te 5s": 0.003, "Te 5p": 0.069}}, "ground_state": {"method": "r²SCAN+rVV10", "program": "our DFT code", "energy_above_hull_meV_per_atom": 20, "magnetic_order": "none"}, "notes_on_the_results": {"notes": ["Part of La 5d lies far down, among the s bands, which pull its lower mark down to −8.1 eV, and can pull its centre too, which comes out at −2.84 eV, so neither is given as a value.", "Within 1.5 eV of the Fermi level the density of states, per eV and atom and averaged over about 0.1 eV, is highest (7.62) at the upper end of that range. Unaveraged, it is under 0.002, as in a gap or a very light band, from about −1.31 to −1.11 eV."]}, "run_times": {"this_property": ["Our DFT code, r²SCAN+rVV10 single point with density of states (8 atoms, 200 k-points, 1,215-point k-mesh for the density of states): 43 s on 16 vCPUs (AMD EPYC)."]}}